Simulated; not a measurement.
{"property": "hyperfine couplings of a paramagnetic defect, as ESR and ENDOR would see them", "host": "β-Si₃N₄", "formula": "Si3N4", "defect": "B on a site of Si next to P on a site of Si", "symbol": "B_Si–P_Si", "charge": 1, "spin_S": "1/2", "method": "Every coupling is calculated by DFT, and not measured, in the plane-wave PAW program VASP 6.6.1 (a patched build), with the tensors as in Szász, Hornos, Marsman and Gali (Phys. Rev. B 88, 075202). Each is under its method's name: the screened hybrid HSE06; DD-PBE0, an unscreened hybrid with a share of 1/ε∞ = 0.248 of exact exchange (with ε∞ from r²SCAN in our DFT code); the meta-GGA r²SCAN; or the GGA PBEsol. With less exact exchange a trapped carrier tends to spread further. The cell has 168 sites, on r²SCAN's lattice from our DFT code, with the Γ point alone, a cutoff of 400 eV and the PAW files B, N, P_GW and Si_GW. The starting structure and the spin came from an earlier search over sites, shapes and spins, in r²SCAN and HSE06 in our DFT code. HSE06 relaxed it at that spin, aiming at forces under 0.05 eV/Å. Each method was then made self-consistent at that one structure and spin, from HSE06's orbitals. The contact term includes VASP's perturbative term for the core's polarisation at B and N, which VASP finds with a GGA's potential in every method. It leaves out the frozen core's polarisation at P and Si. The calculation is scalar-relativistic, with no spin–orbit coupling, and so has no g shift and no orbital term. It has no vibrations either. Nuclear spins, moments and abundances are from EasySpin's table, after Stone (IAEA INDC(NDS)-0658 and 0650).", "lab_check": "For nuclei other than transition-metal guests' own, the method passed its check against 73 measured couplings of 45 centres: HSE06's median error in a coupling's size was 7%, with 65 within 30%. DD-PBE0's was 7%, r²SCAN's 10% and PBEsol's 19%. HSE06's median error in 16 measured quadrupole couplings' sizes was 8%, and 58 of 71 centres had the point group of their source's model. Signs weren't checked, and many of the measured values were read from abstracts or from others' tables. Another 8 measured centres have no finished calculation.", "known_error": "In tests in HSE06 on a few centres, the largest coupling of the atom with the most spin changed by up to 7% in a cell twice as large (5 centres, in SiC, AlN, Si₃N₄ and HfO₂), by up to 3% with a higher cutoff and finer grids (9 centres), and by under 1% when relaxed further (10). In the first two of those tests, weaker couplings changed by up to 11% and 6%. All of those were at the Γ point. For five more centres in smaller cells of InGaZnO₄, In₂O₃ and ZnO, three of them at a mean-value point, the higher cutoff and finer grids changed none by over 4%. In narrower gaps the spin reaches further, and the errors are larger: for Se⁺ in Si, in PBEsol, 512 sites on a mesh changed the nearest Si's coupling by about 20%, and a weaker one by over a factor of two. Each PAW file was tested on a few small radicals or free ions, against all-electron X2C in PySCF in the same functional, with the coupling's operator by our own code. Each isotope below has VASP's error in a for the worst test with s-like spin, and for the worst with pure p or d spin, whose a comes from polarisation alone, where there was such a test. Those errors are percentages of the all-electron HSE06 value, and a positive one lies on the side away from zero. With p or d spin, much of r²SCAN's and PBEsol's difference from HSE06 in a is this error in the core's treatment, so b and the atoms' spins compare the functionals more fairly. The field gradients weren't tested in that way. Quadrupole couplings of B, Zn, Ga, Ge and In may be somewhat off. Searching 61 defects again, with three times the random moves, found a lower state at 7 of their 183 stable charges (4%).", "definitions": "Couplings are for H = S·A·I, with the state's whole spin S, and include the sign of the isotope's magnetic moment. The isotropic part a is the contact term. The axial part b is half of the dipolar principal value of largest size, so an axial tensor has a + 2b along its axis and a − b across it. At g = 2, 28.0 MHz splits a line by 1 mT. Vzz is the electric field gradient's principal value of largest size, and η is |Vxx − Vyy|/|Vzz|. In the methods other than HSE06, b and Vzz are from the principal values whose axes lie nearest to HSE06's. An atom's spin is the net spin, in electrons, of all the space that is nearer to it than to any other atom, so a vacancy's is shared among its neighbours. The parts by angular momentum are those within its PAW sphere, which misses much of a diffuse orbital and can take in some of a neighbour's. Places are in Å from the defect's middle. They and the axes are in the Cartesian frame of the primitive cell below. A small v is a vacancy.", "structure_in_HSE06": {"in_words": "One B lies on a 4-fold site of Si, with 4 N at 1.56 to 1.71 Å. One P lies on a 4-fold site of Si, with 4 N at 1.65 to 1.67 Å. Those two atoms are 2.94 Å apart.", "atoms_as_element_x_y_z_spin": ["B 0.05 -1.28 0.72 -0.01", "P -0.05 1.28 -0.72 0.00", "N 0.12 -0.44 2.03 0.02", "N -1.17 -2.26 0.69 0.00", "N 0.11 -0.37 -0.65 0.01", "N -0.86 1.78 0.63 0.00", "N 1.47 1.97 -0.75 0.00", "N -0.85 1.74 -2.11 0.00", "N 1.44 -2.27 0.68 0.73"]}, "spin_on_all_atoms_by_element": {"HSE06": {"B": -0.01, "N": 1.01, "P": 0.0, "Si": 0.0}, "DD-PBE0": {"B": -0.01, "N": 1.01, "P": 0.0, "Si": 0.0}, "r²SCAN": {"B": -0.01, "N": 1.02, "P": 0.0, "Si": -0.01}, "PBEsol": {"B": -0.01, "N": 1.0, "P": 0.0, "Si": 0.01}}, "isotopes": {"¹¹B": {"I": "3/2", "γ/2π_MHz/T": 13.663, "Q_barn": 0.04059, "natural_abundance_percent": 80.1, "tests_on_radicals": {"with s-like spin": {"all_electron_a_in_HSE06_MHz": 375, "VASP's_error_percent": {"HSE06": 1, "r²SCAN": 2, "PBEsol": 4}}, "with pure p spin": {"all_electron_a_in_HSE06_MHz": -22.0, "VASP's_error_percent": {"HSE06": 99, "r²SCAN": -81, "PBEsol": 5}}, "VASP's_error_in_b_in_HSE06_percent": 2}}, "³¹P": {"I": "1/2", "γ/2π_MHz/T": 17.251, "natural_abundance_percent": 100.0, "tests_on_radicals": {"with s-like spin": {"all_electron_a_in_HSE06_MHz": 1159, "VASP's_error_percent": {"HSE06": 2, "r²SCAN": -4, "PBEsol": 3}}, "with pure p spin": {"all_electron_a_in_HSE06_MHz": 131, "VASP's_error_percent": {"HSE06": 14, "r²SCAN": -21, "PBEsol": 31}}, "VASP's_error_in_b_in_HSE06_percent": -1}}, "¹⁴N": {"I": "1", "γ/2π_MHz/T": 3.078, "Q_barn": 0.02044, "natural_abundance_percent": 99.632, "tests_on_radicals": {"with s-like spin": {"all_electron_a_in_HSE06_MHz": 127, "VASP's_error_percent": {"HSE06": 2, "r²SCAN": 13, "PBEsol": 5}}, "with pure p spin": {"all_electron_a_in_HSE06_MHz": 26.2, "VASP's_error_percent": {"HSE06": 6, "r²SCAN": 67, "PBEsol": 22}}, "VASP's_error_in_b_in_HSE06_percent": 3}}, "²⁹Si": {"I": "1/2", "γ/2π_MHz/T": -8.465, "natural_abundance_percent": 4.6832, "tests_on_radicals": {"with s-like spin": {"all_electron_a_in_HSE06_MHz": -416, "VASP's_error_percent": {"HSE06": 1, "r²SCAN": -5, "PBEsol": 2}}, "with pure p spin": {"all_electron_a_in_HSE06_MHz": -145, "VASP's_error_percent": {"HSE06": 3, "r²SCAN": -15, "PBEsol": 8}}, "VASP's_error_in_b_in_HSE06_percent": -1}}}, "about_the_shells": "No symmetry was imposed on the runs. The approximate point group has those of the crystal's operations that keep the nearby atoms within 0.07 Å (0.2 Å in a flexible network, if its bonds match), and the main spins and their couplings within 15%, in HSE06 or on a mesh if one was run. Spins and tensors are averaged over it, since the supercell and its k-point often have less symmetry than the defect. Where they split like nuclei by more than that, the group found is too low. A shell is the nuclei of one element that lie about as far from the defect's middle and whose principal values match within about 5% of the largest, by symmetry or by chance. Its values are their mean, and its place, neighbours and axis are those of one of them. Only the defect's own atoms, those with the most spin and the most strongly coupled are given, and none that lies nearly as close to the defect's image in the next cell. The values are for one frozen structure, whose spin can be gathered on fewer atoms than ESR finds. A real centre that hops or tunnels between like distortions shows their average, and one on another of the host's sites may differ.", "approximate_point_group": "C1", "shells": [{"nucleus": "¹¹B", "count": 1, "role": "the defect's own", "place_Å": "0.05 -1.28 0.72", "from_the_nearest_atom_with_the_most_spin_Å": 1.71, "neighbours": "4 N at 1.56 to 1.71 Å", "spin_on_each_atom": {"HSE06": -0.011, "DD-PBE0": -0.011, "r²SCAN": -0.012, "PBEsol": -0.006}, "spin_in_its_sphere_in_HSE06": {"s": -0.003, "p": -0.012}, "isotropic_a_MHz": {"HSE06": -14.6, "DD-PBE0": -14.7, "r²SCAN": -15.8, "PBEsol": -9.55}, "core's_part_of_a_in_HSE06_MHz": 1.63, "axial_b_MHz": {"HSE06": 1.75, "DD-PBE0": 1.77, "r²SCAN": 1.47, "PBEsol": 1.21}, "principal_values_in_HSE06_MHz": [-16.8, -16.0, -11.1], "axis_of_b_in_HSE06": "0.78 -0.62 -0.01", "quadrupole_coupling_eQVzz/h_MHz": {"HSE06": -1.05, "DD-PBE0": -1.05, "r²SCAN": -1.01, "PBEsol": -0.86}, "η_in_HSE06": 0.93}, {"nucleus": "³¹P", "count": 1, "role": "the defect's own", "place_Å": "-0.05 1.28 -0.72", "from_the_nearest_atom_with_the_most_spin_Å": 4.1, "neighbours": "4 N at 1.65 to 1.67 Å", "spin_on_each_atom": {"HSE06": 0.0, "DD-PBE0": 0.0, "r²SCAN": -0.001, "PBEsol": -0.001}, "isotropic_a_MHz": {"HSE06": -4.17, "DD-PBE0": -4.09, "r²SCAN": -5.21, "PBEsol": -4.61}, "axial_b_MHz": {"HSE06": 0.35, "DD-PBE0": 0.36, "r²SCAN": 0.3, "PBEsol": 0.23}, "principal_values_in_HSE06_MHz": [-4.71, -4.34, -3.46], "axis_of_b_in_HSE06": "-0.40 0.91 -0.07"}, {"nucleus": "¹⁴N", "count": 1, "role": "the one with the most spin in HSE06", "place_Å": "1.44 -2.27 0.68", "neighbours": "1 B at 1.71 Å and 2 Si at 1.82 Å", "spin_on_each_atom": {"HSE06": 0.73, "DD-PBE0": 0.733, "r²SCAN": 0.663, "PBEsol": 0.501}, "spin_in_its_sphere_in_HSE06": {"s": 0.021, "p": 0.494}, "isotropic_a_MHz": {"HSE06": 31.8, "DD-PBE0": 31.3, "r²SCAN": 48.6, "PBEsol": 16.3}, "core's_part_of_a_in_HSE06_MHz": -36.6, "axial_b_MHz": {"HSE06": 36.3, "DD-PBE0": 36.5, "r²SCAN": 33.7, "PBEsol": 24.8}, "principal_values_in_HSE06_MHz": [104, -4.59, -4.42], "axis_of_b_in_HSE06": "-0.01 0.01 1.00", "quadrupole_coupling_eQVzz/h_MHz": {"HSE06": 3.2, "DD-PBE0": 3.24, "r²SCAN": 2.61, "PBEsol": 1.26}, "η_in_HSE06": 0.12}, {"nucleus": "²⁹Si", "count": 1, "place_Å": "1.30 -4.09 0.70", "from_the_nearest_atom_with_the_most_spin_Å": 1.82, "neighbours": "4 N at 1.72 to 1.82 Å", "spin_on_each_atom": {"HSE06": -0.001, "DD-PBE0": -0.001, "r²SCAN": -0.003, "PBEsol": 0.001}, "spin_in_its_sphere_in_HSE06": {"s": -0.003, "p": -0.007, "d": 0.004}, "isotropic_a_MHz": {"HSE06": 26.7, "DD-PBE0": 26.7, "r²SCAN": 25.3, "PBEsol": 18.3}, "axial_b_MHz": {"HSE06": 0.29, "DD-PBE0": 0.29, "r²SCAN": 0.33, "PBEsol": 0.21}, "principal_values_in_HSE06_MHz": [27.2, 26.5, 26.2], "axis_of_b_in_HSE06": "-0.34 0.94 0.10"}, {"nucleus": "²⁹Si", "count": 1, "place_Å": "3.15 -1.65 0.70", "from_the_nearest_atom_with_the_most_spin_Å": 1.82, "neighbours": "4 N at 1.71 to 1.82 Å", "spin_on_each_atom": {"HSE06": 0.0, "DD-PBE0": 0.001, "r²SCAN": -0.002, "PBEsol": 0.002}, "spin_in_its_sphere_in_HSE06": {"s": -0.003, "p": -0.007, "d": 0.005}, "isotropic_a_MHz": {"HSE06": 26.0, "DD-PBE0": 26.0, "r²SCAN": 24.4, "PBEsol": 17.6}, "axial_b_MHz": {"HSE06": 0.29, "DD-PBE0": 0.29, "r²SCAN": 0.31, "PBEsol": 0.24}, "principal_values_in_HSE06_MHz": [26.5, 25.9, 25.4], "axis_of_b_in_HSE06": "0.67 0.74 0.02"}, {"nucleus": "¹⁴N", "count": 1, "place_Å": "1.55 -2.36 -2.09", "from_the_nearest_atom_with_the_most_spin_Å": 2.77, "neighbours": "3 Si at 1.74 to 1.75 Å", "spin_on_each_atom": {"HSE06": 0.102, "DD-PBE0": 0.101, "r²SCAN": 0.11, "PBEsol": 0.109}, "spin_in_its_sphere_in_HSE06": {"s": 0.004, "p": 0.075}, "isotropic_a_MHz": {"HSE06": 7.89, "DD-PBE0": 7.8, "r²SCAN": 9.82, "PBEsol": 5.42}, "core's_part_of_a_in_HSE06_MHz": -5.67, "axial_b_MHz": {"HSE06": 5.84, "DD-PBE0": 5.79, "r²SCAN": 6.26, "PBEsol": 5.75}, "principal_values_in_HSE06_MHz": [19.6, 2.05, 2.05], "axis_of_b_in_HSE06": "0.00 0.00 1.00", "quadrupole_coupling_eQVzz/h_MHz": {"HSE06": -1.38, "DD-PBE0": -1.4, "r²SCAN": -1.32, "PBEsol": -1.27}, "η_in_HSE06": 0.09}, {"nucleus": "¹⁴N", "count": 1, "place_Å": "1.55 -2.37 3.50", "from_the_nearest_atom_with_the_most_spin_Å": 2.83, "neighbours": "3 Si at 1.74 Å", "spin_on_each_atom": {"HSE06": 0.086, "DD-PBE0": 0.085, "r²SCAN": 0.095, "PBEsol": 0.093}, "spin_in_its_sphere_in_HSE06": {"s": 0.003, "p": 0.064}, "isotropic_a_MHz": {"HSE06": 5.82, "DD-PBE0": 5.73, "r²SCAN": 7.57, "PBEsol": 3.73}, "core's_part_of_a_in_HSE06_MHz": -4.82, "axial_b_MHz": {"HSE06": 4.98, "DD-PBE0": 4.93, "r²SCAN": 5.42, "PBEsol": 4.9}, "principal_values_in_HSE06_MHz": [15.8, 0.84, 0.83], "axis_of_b_in_HSE06": "-0.02 0.01 1.00", "quadrupole_coupling_eQVzz/h_MHz": {"HSE06": -1.47, "DD-PBE0": -1.48, "r²SCAN": -1.4, "PBEsol": -1.37}, "η_in_HSE06": 0.05}, {"nucleus": "²⁹Si", "count": 1, "place_Å": "0.15 -1.32 -2.14", "from_the_nearest_atom_with_the_most_spin_Å": 3.25, "neighbours": "4 N at 1.72 to 1.77 Å", "spin_on_each_atom": {"HSE06": -0.001, "DD-PBE0": -0.001, "r²SCAN": 0.0, "PBEsol": 0.001}, "spin_in_its_sphere_in_HSE06": {"s": -0.001, "p": -0.001, "d": 0.001}, "isotropic_a_MHz": {"HSE06": 4.97, "DD-PBE0": 4.91, "r²SCAN": 5.6, "PBEsol": 4.73}, "axial_b_MHz": {"HSE06": -0.47, "DD-PBE0": -0.47, "r²SCAN": -0.45, "PBEsol": -0.34}, "principal_values_in_HSE06_MHz": [5.51, 5.37, 4.04], "axis_of_b_in_HSE06": "0.51 -0.35 0.79"}], "agreement_between_methods": {"about": "Each is against HSE06. The overlap is 1 − Σ|s − s′|/Σ(|s| + |s′|) over all atoms, and is 1 where their spins are the same. The counts and the mean are over the shells above that have a principal value of 5 MHz or more in HSE06, and the mean is of the changes' sizes, in the principal value whose axis lies nearest to that of HSE06's largest. DD-PBE0 has nearly HSE06's share of exact exchange in this host, so their agreement is little test.", "DD-PBE0": {"overlap_of_the_atoms'_spins": 1.0, "shells_with_the_same_sign_of_a": "7 of 7", "same_strongest_shell": true, "mean_change_in_the_largest_principal_value_percent": 0}, "r²SCAN": {"overlap_of_the_atoms'_spins": 0.93, "shells_with_the_same_sign_of_a": "7 of 7", "same_strongest_shell": true, "mean_change_in_the_largest_principal_value_percent": 10}, "PBEsol": {"overlap_of_the_atoms'_spins": 0.77, "shells_with_the_same_sign_of_a": "7 of 7", "same_strongest_shell": true, "mean_change_in_the_largest_principal_value_percent": 24}}, "host_crystal": {"space_group": "P6_3/m", "primitive_cell_Å": ["0.0000 0.0000 -2.9061", "3.8027 -6.5865 0.0000", "-7.6055 0.0000 0.0000"], "supercell_matrix": [[0, 2, 1], [0, 1, -1], [-4, -1, 0]], "nearest_image_Å": 13.2}, "run_times": ["a rough start in PBEsol or PBEsol+U, an HSE06 relaxation, and the couplings in HSE06 and then in the three other methods, in VASP (168 atoms): 4,002 s on 16 vCPUs (AMD EPYC)."]}